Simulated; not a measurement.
{"formula": "Y5Ga3", "space_group": "C2/m", "property": "plasma frequency and Fermi velocity", "method": {"name": "r²SCAN", "program": "The DFT code and BoltzTraP2 26.3.1", "known_error": "In our tests on 28 metals, its plasma frequencies missed the measured ones by 13% in the median and were mostly too high, most of all in the magnets Fe and FeSn, at 1.7 and 2.6 times the measured."}, "notes": ["BoltzTraP2 interpolated the bands from 1048 irreducible k-points. The sums over the Fermi surface are at 300 K, without spin–orbit coupling. The plasma frequency is Drude's, unscreened. All electrons are taken to have one mean free path λ, which isn't calculated. Correlations that make electrons heavier are left out.", "These are the figures of the magnetic order that is given, and can change much with that order."], "caution": "The crystal's structure or ground state is in some doubt; see the notes after the results.", "values": {"plasma_frequency_eV": 1.44, "rms_fermi_velocity_1e5_m_per_s": 1.72, "resistivity_times_mean_free_path_1e-16_ohm_m2": 45.3, "lowest_plasma_frequency_eV": 1.01, "highest_plasma_frequency_eV": 1.96, "resistivity_times_mean_free_path_along_best_axis_1e-16_ohm_m2": 26.3, "resistivity_times_mean_free_path_along_worst_axis_1e-16_ohm_m2": 80.0, "spin_polarisation_of_current_percent": 2}, "structure": {"cell": {"a": 8.623, "b": 14.749, "c": 6.603, "beta": 91.55}, "sites": [["Y", "4g", 0, 0.1445, 0], ["Y", "4h", 0, 0.1866, 0.5], ["Y", "4i", 0.2691, 0, 0.2824], ["Y", "8j", 0.1288, 0.3787, 0.228], ["Ga", "4i", 0.0886, 0, 0.6834], ["Ga", "8j", 0.1991, 0.2981, 0.7918]], "relaxed_in": "r²SCAN", "starting_structure": "a calculated one from the Materials Cloud three-dimensional crystals database, as copied in the data set Massive Atomic Diversity"}, "ground_state": {"method": "r²SCAN", "program": "dft", "energy_above_hull_meV_per_atom": 16, "magnetic_order": "ferromagnetic"}, "notes_on_the_results": {"notes": ["The plasma frequency is 1.96 eV at 29° from the normal to the ab plane, 1.18 along b and 1.01 at 29° from a, with a root mean square of 1.44.", "The resistivity times λ is 26.3 × 10⁻¹⁶ Ω m² at 31° from the normal to the ab plane, 64.0 along b and 80.0 at 31° from a, with a harmonic mean of 45.3.", "The mean plasma frequency is 1.03 eV for the majority spin and 1.01 eV for the minority spin, which add in squares. In these sums the two spins have 0.37 and 0.34 states per eV and atom, with root-mean-square velocities of 1.70 and 1.74 × 10⁵ m/s. With one relaxation time, the current's spin polarisation is 2%, in favour of the majority spin.", "The remaining notes are on the crystal's structure and ground state.", "Another structure of this formula, a measured one (COD 1528255) in space group P4/ncc, lies 6 meV per atom below the crystal.", "DFT often gives a metal weak moments that the real one lacks, so this one's may not be real."]}, "run_times": {"this_property": ["r²SCAN single point with band energies, 8 runs (16 atoms, 252 k-points, spin-polarised): from 2.3 min (bands at 64 k-points) to 5.8 min (bands at 524 k-points) on 16 vCPUs (AMD EPYC), summing to 32 min.", "BoltzTraP2, band interpolation and Boltzmann transport, 4 runs (16 atoms): from 4 s (20 bands, 64 irreducible k-points) to 9 s (20 bands, 1,048 irreducible k-points) on 4 vCPUs (AMD EPYC), summing to 21 s.", "Together these used 8.7 vCPU-hours."]}}